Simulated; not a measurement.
{"step": "Ir(MeCp)(chd)* → Ir(cyclo[CH2CHCHCHCHCH])(MeCp)* + H*", "abbreviations": {"MeCp": "methylcyclopentadienyl, C6H7", "chd": "1,3-cyclohexadiene, C6H8"}, "face": "Ir(111)", "about": "Part of a network of reactions for the thermal atomic layer deposition of Ir on itself. The slab was cut from the crystal at rev-vdW-DF2's lattice (a = 3.859 Å), and is 11.1 Å thick, with its lowest 67% of atoms held. In rev-vdW-DF2's tests of this slab with Cl, CO and an adatom, a finer k-mesh than the energies' moved an energy of adsorption by up to 0.02 eV (1.0%), a wider cell (where the site was the same) by 0.05 eV (2.3%), and more held layers by 0.06 eV (2.9%), where the percentages are of those energies' mean size.", "method": "Plane-wave PAW DFT in our DFT code. rev-vdW-DF2 made the structures and vibrations, from starts that learned potentials proposed, and r²SCAN+rVV10, optB88-vdW and RPBE are single points on those structures. optB88-vdW is close kin to rev-vdW-DF2, so their agreement shows little, and RPBE has no dispersion, so it binds large fragments too weakly. A star marks what is adsorbed. Each fragment is alone in its cell on a clean face, where a film that grows is crowded and rough. Energies are electronic, with no zero-point energy unless they say so. The slab is Ir150, with its lowest 100 atoms held, in a cell of 1.61 nm² by 32.5 Å, with a dipole correction. Its k-mesh is 2×2 shifted for structures and 3×3 shifted for energies, which are extrapolated from a Gaussian smearing of 0.2 eV. Each energy had a search for lower electronic states. rev-vdW-DF2's also tested for a magnet, and the other methods have spin only where it found one. Wavenumbers are with the slab held still, so by the reduced mass the stretch of a bond to one of its atoms is too low, by up to about half where that atom is much the lighter. Reactants and products are each at their lowest found, and apart, from runs that aren't among those timed here. For a metal complex that any cycle doses, a whole silane, H2, O2, O3 and N2O, that is only among the forms in which it lands from the gas. Free molecules and solids were relaxed in rev-vdW-DF2 too, in cells and meshes of their own, and each method has one cutoff for them and the slab. Atoms count as bonded within 1.22 times the sum of their covalent radii plus 0.1 Å, and hollows of different stacking aren't told apart.", "search": "The learned potential PET-MAD began 18 scans and 40 guesses with the bonds half made, and refined the lowest, which it also tried at 24 other places. Another learned potential climbed from 32 copies of the lowest tops. DFT tried 4 of the lowest paths, and a lower one may exist. Moves between sites and conformers are taken to be faster than the step. One calculator jumped between all these structures, which is the likely cause of any warning on its trajectory's energy.", "known_errors": ["Against 15 barriers of small molecules on Ru, Rh, Ir and NiAl, derived from measurements (three are those of functionals that match molecular beams, one of them RPBE), the mean absolute error was 0.41 eV (46% of the mean size) in rev-vdW-DF2, 0.50 (55%) in r²SCAN+rVV10, 0.35 (39%) in optB88-vdW and 0.16 (18%) in RPBE. On average rev-vdW-DF2 put the 7 from the gas 0.56 eV (77%) too low, the 5 splittings on the surface 0.29 eV (31%) too low and the 3 recombinations 0.28 eV (22%) too high. In rev-vdW-DF2, 29 differences between them of over 0.2 eV (0.87 on average) were 58% off, and 86% had the right sign. So rev-vdW-DF2 missed our pass mark (0.2 eV and 25%, with differences under 50% off and 85% right in sign). RPBE met it. Trends between faces are barely tested. No measured case had a halogen, a precursor or a large ligand, or was on Mo or a silicide.", "In all 26 whole reactions that were checked against tabulated enthalpies (of metal halides, carbonyls and RuO₄), all four methods put the way from the gaseous precursor to the film too far uphill, by a mean 1.6 to 1.9 eV a molecule (47% to 57% of the mean size). Their spread doesn't show this error, and how it's shared among the steps is unknown.", "A random 162 steps were searched again on PET-MAD alone, about three times as hard and from another seed. In rev-vdW-DF2 its top was over 0.1 eV lower (about 14% of a typical barrier) in 24, and that much higher in 11. Only 10 of the lower ones were converged saddles that lead to the products, and those were at most 0.5 eV lower.", "As a test of the program alone, VASP made r²SCAN+rVV10 single points on the same structures for 1099 steps of smaller fragments without spin. Its barriers differed from our DFT code's by a mean 0.004 eV (0.6% of their mean size), and by at most 0.03."], "outcome": "The top is a saddle that was converged on DFT's forces, with a negative curvature along its mode. DFT relaxations from its two sides gave the structures before and after it. Those could stop at 0.05 eV/Å, so either may be a shelf and no true minimum.", "top_above_the_reactants_eV": {"rev-vdW-DF2": 0.49, "r²SCAN+rVV10": 0.63, "optB88-vdW": 0.49, "RPBE": 0.03, "range": "0.60 eV, 146% of their mean size (0.14 eV without RPBE)"}, "top_above_the_free_molecule_eV": {"rev-vdW-DF2": -0.69, "r²SCAN+rVV10": -0.94, "optB88-vdW": -0.78, "RPBE": 0.57, "range": "1.51 eV, 203% of their mean size (0.25 eV without RPBE)", "signs": "differ, but only by RPBE's"}, "reaction_energy_eV": {"rev-vdW-DF2": -2.83, "r²SCAN+rVV10": -3.16, "optB88-vdW": -2.6, "RPBE": -1.2, "range": "1.96 eV, 80% of their mean size (0.56 eV without RPBE)", "signs": "agree"}, "rates": {"about": "By transition-state theory, at kT/h over the highest in free energy of the top and the two sides, with no tunnelling, diffusion or count of equivalent paths. Where two fragments meet, a constant is per site, and is to be multiplied by both coverages. The adsorbate's atoms vibrate harmonically on a rigid slab, with imaginary modes and those under 50 cm⁻¹ raised to that, which understates the entropy of what is loosely bound.", "°C": [200, 300, 400], "forward": {"rev-vdW-DF2_zero_point_change_to_the_top_eV": -0.07, "rev-vdW-DF2_prefactor_over_the_top_at_300_°C_per_s": "3.2e+13", "log10_rate_constant_per_s": {"rev-vdW-DF2": [8.9, 9.8, 10.4], "r²SCAN+rVV10": [7.4, 8.5, 9.3], "optB88-vdW": [9.0, 9.8, 10.4], "RPBE": [13.0, 13.1, 13.1], "range": [5.6, 4.6, 3.8], "range_without_RPBE": [1.6, 1.3, 1.1]}}, "backward": {"rev-vdW-DF2_zero_point_change_to_the_top_eV": 0.07, "rev-vdW-DF2_prefactor_over_the_top_at_300_°C_per_s": "2.9e+15", "log10_rate_constant_per_s": {"rev-vdW-DF2": [-20.8, -14.4, -9.9], "r²SCAN+rVV10": [-25.9, -18.6, -13.5], "optB88-vdW": [-18.3, -12.3, -8.2], "RPBE": [0.7, 3.3, 5.1], "range": [26.6, 21.9, 18.6], "range_without_RPBE": [7.6, 6.3, 5.3]}}, "from_the_gas": {"about": "Of an ideal gas that is trapped at every collision, and then either leaves or takes this step, on 15 sites a nm².", "collisions_per_site_and_s_at_10_Pa": [4300.0, 3900.0, 3600.0], "log10_chance_per_collision": {"rev-vdW-DF2": [0.0, 0.0, -0.1], "r²SCAN+rVV10": [0.0, 0.0, 0.0], "optB88-vdW": [0.0, 0.0, 0.0], "RPBE": [-11.2, -10.1, -9.3], "range": [11.2, 10.1, 9.3], "range_without_RPBE": [0.0, 0.0, 0.1]}}}, "in_rev-vdW-DF2": {"apart": {"Ir(MeCp)(chd)*": "C to 1 Ir", "Ir(cyclo[CH2CHCHCHCHCH])(MeCp)*": "Ir to 4 Ir; C to 1 Ir (×7)", "H*": "H to 1 Ir"}, "along_the_path": {"before": {"eV_against_the_top_on_the_structures_mesh": -0.24, "parting_C24–H26_Å": 1.18, "bonded": "H to 1 Ir"}, "top": {"eV_against_the_top_on_the_structures_mesh": 0.0, "parting_C24–H26_Å": 1.6, "bonded": "H to 1 Ir"}, "after": {"eV_against_the_top_on_the_structures_mesh": -0.56, "parting_C24–H26_Å": 3.71, "bonded": "H to 1 Ir"}}, "at_the_top": {"bonds_to_the_slab_Å": {"H26–Ir(s)": [1.66]}, "own_bonds_Å": {"Ir1–C6": 2.22, "C2–C6": 1.49, "Ir1–C7": 2.2, "C6–C7": 1.45, "Ir1–C9": 2.19, "C7–C9": 1.44, "Ir1–C11": 2.22, "C9–C11": 1.44, "Ir1–C13": 2.25, "C6–C13": 1.44, "C11–C13": 1.43, "Ir1–C15": 2.18, "Ir1–C17": 2.16, "C15–C17": 1.43, "Ir1–C19": 2.19, "C17–C19": 1.44, "C19–C21": 1.51, "C21–C24": 1.52, "Ir1–C27": 2.16, "C15–C27": 1.44, "C24–C27": 1.43}, "bader_charge_e": 0.56, "bader_charges_e": {"Ir1": 0.55, "C2": 0.04, "C6": -0.07, "C7": -0.11, "C9": -0.1, "C11": -0.09, "C13": -0.09, "C15": -0.08, "C17": -0.08, "C19": -0.08, "C21": 0.08, "C24": -0.03, "C27": -0.09}, "work_function_eV": {"clean": 5.75, "with_it": 3.66}, "d_band_centre_of_the_bonded_atoms_when_clean_eV": -2.13, "largest_move_of_a_slab_atom_Å": 0.06, "wavenumbers_cm-1": "456i 17 26 35 39 46 62 95 125 140 166 207 242 301 327 345 361 386 395 404 462 526 560 567 582 594 613 636 792 812 815 822 847 855 878 883 897 898 906 920 947 957 964 998 1010 1014 1022 1026 1040 1067 1108 1119 1180 1213 1218 1280 1289 1317 1350 1365 1370 1374 1394 1415 1423 1425 1436 1446 1453 1671 2898 2931 2942 2996 3005 3017 3064 3065 3092 3103 3136 3140 3148 3157", "structure_Å": "Ir1 0.00 0.00 5.14; C2 -3.08 0.39 3.98; H3 -2.81 1.33 3.48; H4 -3.02 -0.42 3.24; H5 -4.14 0.48 4.29; C6 -2.22 0.12 5.17; C7 -1.65 1.11 6.07; H8 -1.78 2.18 5.98; C9 -0.91 0.42 7.09; H10 -0.37 0.88 7.91; C11 -1.03 -1.00 6.84; H12 -0.58 -1.78 7.44; C13 -1.84 -1.17 5.67; H14 -2.10 -2.12 5.21; C15 1.26 -1.00 3.67; H16 1.14 -2.05 3.38; C17 2.05 -0.62 4.80; H18 2.51 -1.37 5.43; C19 2.05 0.79 5.11; H20 2.49 1.09 6.07; C21 2.06 1.78 3.98; H22 2.98 1.73 3.36; H23 1.96 2.81 4.35; C24 0.83 1.41 3.16; H25 0.03 2.14 3.00; H26 1.40 1.79 1.72; C27 0.49 0.03 3.04; H28 -0.32 -0.26 2.35; Ir(s) 1.42 1.89 0.06"}}, "notes": ["Ir(MeCp)(chd)* is taken as it lands from the gas, with no full bond from its Ir to the slab. A form with one may be much lower, and may be the one in which it lands on another face.", "Whatever has over nine atoms other than H is in a wider cell than the rest. Each energy is taken against its own cell's clean slab.", "In RPBE the reactant lies above the free molecule at this structure, so that method's rates here mean little."], "doubts": ["Some of these results are doubtful; see the notes after them."], "notes_on_the_results": {"doubts": ["Ir(cyclo[CH2CHCHCHCHCH])(MeCp)* has a ring that lies on the slab, and holds its Ir by only one carbon, so it's well on the way to splitting."]}, "run_times": ["a search for a fragment's poses with the learned potential PET-MAD (178 atoms): 1,003 s on 16 vCPUs (AMD EPYC).", "a search for a step's saddles with the learned potential PET-MAD (178 atoms): 1,898 s on 16 vCPUs (AMD EPYC).", "rev-vdW-DF2 search for a saddle and its ends in our DFT code, with the learned potential PET-MAD choosing the steps, 2 runs (178 atoms): 2,700 to 3,698 s each on 16 vCPUs (AMD EPYC).", "rev-vdW-DF2 relaxation of a slab in our DFT code (150 atoms): 177 s on 16 vCPUs (AMD EPYC).", "a run of our DFT code that needed more memory, 2 runs (150 to 178 atoms): 257 to 346 s each on 16 vCPUs (AMD EPYC).", "rev-vdW-DF2 single point on a slab in our DFT code, with a search for lower electronic states, 2 runs (150 to 178 atoms): 733 to 979 s each on 32 vCPUs (AMD EPYC).", "r²SCAN+rVV10 single point on a slab in our DFT code, with a search for lower electronic states, 2 runs (150 to 178 atoms): 796 to 842 s each on 16 vCPUs (AMD EPYC).", "optB88-vdW single point on a slab in our DFT code, with a search for lower electronic states, 2 runs (150 to 178 atoms): 234 to 309 s each on 16 vCPUs (AMD EPYC).", "RPBE single point on a slab in our DFT code, with a search for lower electronic states, 2 runs (150 to 178 atoms): 158 to 185 s each on 16 vCPUs (AMD EPYC).", "rev-vdW-DF2 single point on a slab in our DFT code, with a search for lower electronic states (150 atoms): 92 s on 16 vCPUs (AMD EPYC).", "searches for saddles and their ends with a learned potential, and not DFT (178 atoms): 31 s on one shared H100.", "rev-vdW-DF2 force constants of an adsorbate by finite differences in our DFT code, 5 runs (178 atoms): 1,507 to 3,171 s each on 16 vCPUs (AMD EPYC)."]}